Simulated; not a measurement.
{"formula": "Rb6InS4", "space_group": "P6_3mc", "property": "relaxed structure and formation energy", "method": {"name": "r²SCAN+rVV10", "program": "dft"}, "notes": ["A learned potential took the relaxation's first steps, and DFT finished it. No distortion of lower symmetry was looked for, except any that an order of spins or orbitals brings, so the crystal may be unstable against one.", "A label such as Rb1 counts that element's sites, in the structure's order.", "The formation energy is relative to bcc Rb, fcc In and orthorhombic S₈.", "Our list of phases has no other structure of this formula, so none was compared.", "Its gap is called direct or indirect in the zone of the magnetic cell, which is twice as large as the crystal's primitive cell and folds its bands.", "r²SCAN+rVV10 can choose the wrong magnetic order, or give one to a crystal that really has none."], "values": {"formation_energy_eV_per_atom": -1.19, "energy_above_hull_meV_per_atom": 24, "cohesive_energy_eV_per_atom": 3.0, "band_gap_eV": 0.41, "gap_is_direct": false, "least_direct_gap_eV": 0.6, "density_g_per_cm3": 3.32, "volume_Å3_per_atom": 34.38, "magnetic_order": "antiferromagnetic", "kind_of_order_is_decided_in_this_method": true, "net_moment_μB_per_formula_unit": 0.0, "dimensions_of_bonding": 3, "is_polar": true, "nearest_neighbours_Å": {"In–S": 2.5, "Rb–S": 3.34}, "neighbours": {"Rb1": "4 S (3 at 3.38 and 1 at 3.62 Å) [RbS₄, with angles of 71, 100, 106 and 146°]", "Rb2": "6 S at 3.34 to 3.94 Å, 1 In at 3.67 Å and 2 Rb at 3.89 Å [RbS₆ octahedron, uneven bonds, angles 66 to 103°]", "In": "4 S (3 at 2.50 and 1 at 2.51 Å) [InS₄ tetrahedron]", "S1": "1 In at 2.51 Å and 9 Rb (3 at 3.38, 3 at 3.62 and 3 at 3.94 Å)", "S2": "1 In at 2.50 Å and 7 Rb (2 at 3.34, 3 at 3.38 and 2 at 3.55 Å)"}, "lowest_mixture_of_other_formulas": [{"formula": "Rb2S", "space_group": "Fm-3m", "share_of_atoms": 0.524, "formation_energy_eV_per_atom": -1.227, "structure_is_from": "the Materials Project"}, {"formula": "Rb3InS3", "space_group": "C2/m", "share_of_atoms": 0.441, "formation_energy_eV_per_atom": -1.276, "structure_is_from": "the Materials Project"}, {"formula": "RbIn4", "space_group": "I4/mmm", "share_of_atoms": 0.035, "formation_energy_eV_per_atom": -0.235, "structure_is_from": "the Materials Project"}], "energy_above_that_mixture_meV_per_atom": 24}, "structure": {"cell": {"a": 10.573, "c": 7.812}, "sites": [["Rb", "6c", 0.1357, 0.8643, 0], ["Rb", "6c", 0.4718, 0.5282, 0.308], ["In", "2b", "1/3", "2/3", 0.6991], ["S", "2b", "1/3", "2/3", 0.021], ["S", "6c", 0.2039, 0.7961, 0.5985]], "relaxed_in": "r²SCAN+rVV10", "before_relaxation": {"source": "a calculated one from the Alexandria database", "space_group": "P6_3mc", "cell": {"a": 10.754, "c": 8.043}, "sites": [["Rb", "6c", 0.1367, 0.8633, 0], ["Rb", "6c", 0.4689, 0.5311, 0.3195], ["In", "2b", "1/3", "2/3", 0.7118], ["S", "2b", "1/3", "2/3", 0.0297], ["S", "6c", 0.2038, 0.7962, 0.6105]]}}, "notes_on_the_results": {"notes": ["The hull is built from a list of measured and predicted phases of these elements, in the same method. Most of those were relaxed by a learned potential and then loosely by DFT, which in a few left the potential's cell as it was. Unlike the crystal, the competing phases and elements weren't searched for opposed orders of spins that no one atom holds, which could lower some of them.", "The relaxed crystal is itself among the listed phases, one from Alexandria.", "Each spin is spread over several atoms or lies between them. The spin density's absolute value adds up to 0.61 μB per formula unit, and the moments within atomic spheres, without their signs, to 0.02. The state that counts as parallel spins has a net moment of 0.50 μB per formula unit."], "on_the_method": {"known_error": "On compounds with a large volume per atom in our tests, it missed measured formation enthalpies by 0.06 eV per atom and volumes by 1.7% on average. Its competing phases and elements may have used any of our builds. Put on one zero, their energies agreed within 0.13 meV per atom in nine of ten, but about one magnetic run in fifty ended in another state."}}, "run_times": {"relaxation_and_ground_state": ["The learned potential PET-MAD, first guess at the structure, which DFT may not use (22 atoms): 12 s on 4 vCPUs (Intel Xeon).", "r²SCAN+rVV10 single point, 13 runs: from 12 s (22 atoms, 80 k-points, light settings) to 2.2 min (22 atoms, 80 k-points, spin-polarised, light settings) on 16 vCPUs, summing to 8.9 min.", "r²SCAN+rVV10 relaxation (22 atoms, 80 k-points, spin-polarised, 6 steps): 74 s on 16 vCPUs (Intel Xeon).", "r²SCAN+rVV10 single point, 11 runs (spin-polarised): from 38 s (22 atoms, 36 k-points, light settings) to 8.8 min (44 atoms, 32 k-points, light settings) on 4 vCPUs (Intel Xeon), summing to 48 min.", "r²SCAN+rVV10 single point, 5 runs (44 atoms, spin-polarised): from 2.3 min (32 k-points, light settings) to 13 min (126 k-points) on 16 vCPUs (Intel Xeon), summing to 37 min.", "r²SCAN+rVV10 relaxation (44 atoms, 24 k-points, spin-polarised, 5 steps): 2.0 min on 16 vCPUs (Intel Xeon).", "r²SCAN+rVV10 single point with band energies, 4 runs (44 atoms, 126 k-points, spin-polarised): from 6.2 min (bands at 12 k-points) to 16 min (bands at 81 k-points) on 16 vCPUs (Intel Xeon), summing to 43 min.", "Together these used 28 vCPU-hours."]}}